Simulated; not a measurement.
{"formula": "Rb4CdBr6", "space_group": "R-3c", "property": "surface energy and band edges", "of": {"face": "(0 1 -1 2)", "termination": "half a plane of Rb, with Br at 0.91 Å beneath it as cut"}, "method": {"name": "r²SCAN+rVV10 on a slab, with HSE06 for the band edges that are marked so", "program": "dft", "known_error": "In our tests on ten faces, ionisation energies were on average 0.4 eV off in HSE06 and 0.8 in r²SCAN, and up to 1.1 and 1.7 too low (MgO), and seven faces' affinities 0.3 and 0.4 eV off on average, and up to 0.9 and 1.2; the surface energy is untested."}, "notes": ["The cut leaves half of one plane on each side, and a face that ends in a whole plane can have very different values.", "The cut breaks 15.1 Rb–Br (3.34 to 3.59 Å) bonds per nm², for the two new faces together.", "The slab is bare and stoichiometric. A learned potential (PET-OMat) chose its cut and starting positions, from which r²SCAN+rVV10 relaxed it, with its middle held. A reconstruction may have been missed.", "The remaining notes are on the crystal's structure and ground state.", "The gap of a halide in r²SCAN+rVV10 is typically 25 to 35% too narrow, by our tests."], "structure": {"cell": {"a": 12.919, "c": 16.189}, "sites": [["Rb", "6a", 0, 0, 0.25], ["Rb", "18e", 0.3773, 0, 0.25], ["Cd", "6b", 0, 0, 0], ["Br", "36f", 0.0304, 0.1908, 0.4]], "relaxed_in": "r²SCAN+rVV10", "starting_structure": "a measured one from the Crystallography Open Database", "slab": {"atoms": 66, "thickness_A": 19.7, "surface_cell": {"a": 9.21, "b": 12.92, "gamma": 90.0}}}, "values": {"surface_energy_J_per_m2": 0.3, "ionisation_energy_eV": 5.03, "electron_affinity_eV": 1.18, "ionisation_energy_hse06_eV": 5.46, "electron_affinity_hse06_eV": 0.96, "gap_at_face_eV": 3.85, "tensile_surface_stress_averaged_over_directions_N_per_m": 0.1, "outer_atoms_move_out_from_slab_middle_A": {"Rb": {"least": -0.33, "greatest": -0.11}}}, "ground_state": {"method": "r²SCAN+rVV10", "program": "dft", "energy_above_hull_meV_per_atom": 0, "magnetic_order": "none"}, "notes_on_the_results": {"notes": ["Another cut of this face gives 0.29 J/m², as the mean of its two sides.", "Another cut of this face gives 0.3 J/m², as the mean of its two sides."]}, "run_times": {"this_property": ["The learned potential PET-OMat, first guess at the structure, which DFT may not use (22 atoms): 8 s on 4 vCPUs (AMD EPYC).", "The learned potential PET-OMat, screening and relaxations of candidate slabs, 4 runs: from 86 s (at most 128 atoms, 1 face) to 12 min (at most 128 atoms, 13 faces) on 16 vCPUs, summing to 18 min.", "r²SCAN+rVV10 relaxation in a fixed cell, 14 runs (cell with vacuum): from 32 s (44 atoms, 4 k-points, 5 steps) to 2.1 min (132 atoms, 2 k-points, 6 steps) on 16 vCPUs (AMD EPYC), summing to 14 min.", "r²SCAN+rVV10 single point, 26 runs: from 12 s (44 atoms, 2 k-points, cell with vacuum) to 2.3 min (132 atoms, 6 k-points, cell with vacuum) on 16 vCPUs (AMD EPYC), summing to 18 min.", "r²SCAN+rVV10 single point, 3 runs (22 atoms): from 18 s (3×3×3 k-mesh) to 33 s (24 k-points) on 4 vCPUs (AMD EPYC), summing to 78 s.", "r²SCAN+rVV10 single point with band energies, 7 runs (cell with vacuum): from 68 s (66 atoms, 6 k-points, bands at 14 k-points) to 4.5 min (132 atoms, 6 k-points, bands at 10 k-points) on 16 vCPUs (AMD EPYC), summing to 15 min.", "r²SCAN+rVV10 single point with band energies, 2 runs (22 atoms, bands at 1 k-point): 15 s (2×2×2 k-mesh) and 18 s (3×3×3 k-mesh) on 4 vCPUs (AMD EPYC).", "HSE06 single point (22 atoms, 2×2×2 k-mesh): 16 s on 16 vCPUs (AMD EPYC).", "HSE06 single point, 7 runs (cell with vacuum): from 42 s (44 atoms, 2 k-points) to 3.7 min (88 atoms, 2 k-points) on 16 vCPUs (AMD EPYC), summing to 11 min.", "Together these used 20 vCPU-hours.", "These runs were for 7 cuts of its faces together."]}}